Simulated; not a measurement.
{"formula": "Ca2HoSbO6", "space_group": "R3", "property": "electric field gradients and quadrupole couplings", "method": {"name": "r²SCAN", "program": "our DFT code", "known_error": "In our tests on 74 crystals, 83 quadrupole couplings of various elements lay typically 10% from the measured ones, and within 25% four times in five, though small ones can be far off."}, "notes": ["The gradients are for atoms at rest. Vzz is the tensor's principal value of largest size. A coupling is the size of eQVzz/h, for the isotope's tabulated quadrupole moment Q (Stone, IAEA, INDC(NDS)-0833, 2021). A site's number counts its element's sites in the structure's order.", "Spin–orbit coupling is left out, which can move the gradients at and beside Sb. In our tests it moved some heavy elements' by next to nothing, and Bi's in Bi₂Se₃ by over half.", "Any hyperfine field from the 4f moments of Ho is left out.", "The remaining notes are on the crystal's structure and ground state.", "Ho is calculated as trivalent, with its 4f electrons held in the core, so their moment and levels are left out. Its PAW file is pslibrary's, regenerated with an added f projector that was set by agreement with VASP.", "The gap in r²SCAN is usually too narrow, but the 4f levels that are left out, above all Pr's and Tb's, can really lie inside a wide gap, and make the real one narrower still.", "The ground state's values with spin–orbit coupling are our DFT code's without it, plus the changes that VASP finds in r²SCAN, since our DFT code can't add it with our PAW files that hold 4f electrons in the core."], "values": {"sites": {"Ca1": {"Vzz_1e21_V_per_m2": 4.04, "asymmetry": 0.0, "isotope": "43Ca", "quadrupole_coupling_size_MHz": 3.98, "highest_NQR_line_MHz": 0.853}, "Ca2": {"Vzz_1e21_V_per_m2": 2.46, "asymmetry": 0.0, "isotope": "43Ca", "quadrupole_coupling_size_MHz": 2.42, "highest_NQR_line_MHz": 0.519}, "Ho": {"Vzz_1e21_V_per_m2": null}, "Sb": {"Vzz_1e21_V_per_m2": 0.74, "asymmetry": 0.0, "Vzz_axis": "along c", "isotope": "121Sb", "quadrupole_coupling_size_MHz": 9.69, "highest_NQR_line_MHz": 2.91}, "O1": {"Vzz_1e21_V_per_m2": 8.0, "asymmetry": 0.11, "isotope": "17O", "quadrupole_coupling_size_MHz": 4.95, "highest_NQR_line_MHz": 1.48}, "O2": {"Vzz_1e21_V_per_m2": 6.58, "asymmetry": 0.28, "isotope": "17O", "quadrupole_coupling_size_MHz": 4.08, "highest_NQR_line_MHz": 1.2}}}, "structure": {"cell": {"a": 5.677, "c": 14.355}, "sites": [["Ca", "3a", 0, 0, 0], ["Ca", "3a", 0, 0, 0.4981], ["Ho", "3a", 0, 0, 0.2259], ["Sb", "3a", 0, 0, 0.7206], ["O", "9b", 0.0077, 0.4062, 0.459], ["O", "9b", 0.0825, 0.7137, 0.3003]], "relaxed_in": "r²SCAN", "starting_structure": "a calculated one from the Alexandria database"}, "ground_state": {"method": "r²SCAN", "program": "our DFT code", "energy_above_hull_meV_per_atom": 0, "magnetic_order_without_4f_moments": "none"}, "notes_on_the_results": {"notes": ["In 10²¹ V/m², Vzz comes out as +4.78 (asymmetry 0.00) at Ho. That isn't given as a value, since the 4f electrons are frozen as a round shell, which leaves out their own gradient.", "By Löwdin's projections, Sb's p orbital along the axis of Vzz holds 0.60 electrons, and the two across it 0.60 each on average. These counts move charge from anions to cations, so they compare only between sites with like neighbours, and to about 0.03 electron. In our tests an imbalance of under 0.2 electron followed the gradient poorly."]}, "run_times": {"this_property": ["Our DFT code, r²SCAN single point with electric field gradients (10 atoms, 7×7×7 k-mesh): 29 s on 4 vCPUs (Intel Xeon).", "Our DFT code, r²SCAN single point (10 atoms, 7×7×7 k-mesh): 40 s on 4 vCPUs (Intel Xeon).", "Together these used 4.6 vCPU-minutes."]}}